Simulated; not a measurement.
{"formula": "BiCoSe", "space_group": "P2_13", "property": "point defect", "of": {"defect": "N on Se's site"}, "method": {"name": "HSE06 supercell at one k-point, with the atoms held where r²SCAN left them after a search in PBEsol, and corrected for its size", "program": "VASP 6.6.1, with our DFT code for the band gap and the permittivities, and pydefect 0.10.1 for the correction"}, "notes": ["Charges from +1 to −1 were calculated, in a supercell of 48 atoms whose images lie 10.6 Å apart. There, at one mean-value k-point, away from Γ, VASP relaxed eight defect structures with PBEsol, and then, with r²SCAN, the best at each charge that the defect held. A relaxation stops, often at its first step in the second functional, once it is predicted to gain under 4 meV more in the first or 8 meV in the second, and that gain is counted. One that runs out of steps may have up to 50 meV left. The size correction (after Kumagai and Oba) uses a static permittivity of 35, from our DFT code's perturbation theory with r²SCAN. That functional gives this crystal a direct gap of only 0.54 eV, so the permittivity is a rough one, from a coarse k-mesh that avoids the points of high symmetry.", "HSE06 may make the gap of a non-magnetic compound of Co far too wide, as it does pyrite's by over 1 eV, so levels may lie nearer one edge or both than is given.", "The remaining notes are on the crystal's structure and ground state.", "Without spin–orbit coupling, the gap in r²SCAN of a compound of Pb, Bi or Po can be far wider than the real one, as it is in PbTe and Bi₂Te₃.", "With spin–orbit coupling a gap in r²SCAN is usually too narrow, so it needn't be nearer the real one than the gap without.", "r²SCAN puts the magnetic metals Cr, Fe and Co too low in energy beside many of their compounds, so this crystal's energy above the hull may be too high."], "caution": "Some of these results are doubtful; see the notes after them.", "values": {"host_band_gap_eV": 0.82, "stable_charges": null, "transition_levels": null}, "structure": {"cell": {"a": 6.133}, "sites": [["Bi", "4a", 0.3658, 0.3658, 0.3658], ["Co", "4a", 0.0172, 0.0172, 0.0172], ["Se", "4a", 0.6257, 0.6257, 0.6257]], "relaxed_in": "r²SCAN", "starting_structure": "a calculated one from the Alexandria database"}, "ground_state": {"method": "r²SCAN", "program": "our DFT code", "energy_above_hull_meV_per_atom": 115, "magnetic_order": "none"}, "notes_on_the_results": {"notes": ["VASP then ran HSE06 on two of the defect's structures and on the perfect cell, with the atoms held. Those are the states that were stable in r²SCAN or might become so, and the hybrid hasn't tested any other charge. The valence-band top is the perfect cell's highest level, moved by r²SCAN's step from its k-point to the true top, and the gap of 0.8 eV is HSE06's by our DFT code. These values leave out spin–orbit coupling, which narrows the ground state's gap by 0.11 eV.", "The defect seems to be neutral at every Fermi level, with no level found in the gap. No positive state was found to be stable in the gap. No negative state was found to be stable in the gap.", "Counting from the valence-band top, the study from r²SCAN's energies, in the same gap, has (+1/0) shallow, about 0.036 eV from the conduction-band bottom by a hydrogen-like model.", "At a charge of 0, with one unpaired electron, it has 3 Co at 1.74 to 1.81 Å, where Se had 3 Co at 2.45 Å and 1 Bi at 2.76 Å (of which 1 Bi is now 3.02 Å away), and lies 0.6 Å off the site, and one Co atom has moved 1.5 Å towards the defect's site.", "At a charge of 0, HSE06 leaves a force of 1.6 eV/Å, net of any in the perfect cell, on an atom, so that state might gain up to some tenths of an eV by relaxing.", "At a charge of 0 the host's own atoms have taken moments in the hybrid, which the runs without spin lack. That can make it far too stable, so these levels and energies can't be trusted.", "In our runs such a defect very seldom keeps an odd electron at every Fermi level, so another stable charge and its level may well have been missed. Only the nearest neighbours are listed, so longer bonds may be left out.", "The remaining notes are on the crystal's structure and ground state.", "Learned potentials relaxed some other structures of this formula and put them higher, and DFT didn't calculate them, so one may still be lower."], "on_the_method": {"known_error": "Only two deep acceptors' levels were checked, which were 0.06 and 0.13 eV deeper than measured."}}, "run_times": {"this_property": ["Our DFT code, HSE06 single point with band energies (12 atoms, 54 k-points, bands at 3 k-points): 2.3 min on 16 vCPUs (Intel Xeon).", "Our DFT code, HSE06 single point (12 atoms, 54 k-points): 58 s on 16 vCPUs (Intel Xeon).", "Our DFT code, r²SCAN single point with band energies (12 atoms, 5×5×5 k-mesh, bands at 4 k-points): 24 s on 4 vCPUs (Intel Xeon).", "Our DFT code, r²SCAN DFPT permittivity and Born charges with their ground state (12 atoms, 32 k-points): 28 min on 4 vCPUs (Intel Xeon).", "Our DFT code, r²SCAN DFPT Γ-point phonons with their ground state (12 atoms, 32 k-points): 23 min on 16 vCPUs (Intel Xeon).", "pydefect, finite-size charge corrections, 8 runs: 2 to 3 s each on 4 vCPUs (AMD EPYC), summing to 21 s.", "Its runs, timed or not, include those on the perfect crystal, and the semilocal search for the defect's structures."]}}